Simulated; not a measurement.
{"formula": "Ru", "space_group": "P6_3/mmc", "property": "surface energy and work function", "of": {"face": "(1 0 -1 1)", "termination": "half a plane of Ru, with Ru at 0.94 Å and Ru at 1.12 Å beneath it as cut"}, "method": {"name": "r²SCAN on a slab", "program": "dft", "known_error": "In our r²SCAN tests, work functions were 0.2 eV too low on average and up to 0.7 (37 faces of 16 crystals), and five elements' mean surface energies within 21% of measurement; compounds' are untested."}, "notes": ["The surface stress is rough: in our test on one face of a metal, it went from 0.8 to 1.9 N/m with the mesh and the thickness.", "The cut leaves half of one plane on each side, and a face that ends in a whole plane can have very different values.", "The cut breaks 54.0 Ru–Ru (2.66 to 2.69 Å) bonds per nm², for the two new faces together.", "The slab is bare and stoichiometric. A learned potential (PET-OMat) chose its cut and starting positions, from which r²SCAN relaxed it. A reconstruction may have been missed, and no other thickness was tried.", "The remaining notes are on the crystal's structure and ground state.", "A crystal with this formula and space group has been made, but this one began from another, predicted structure, and needn't have the same arrangement of atoms."], "structure": {"cell": {"a": 2.688, "c": 8.652}, "sites": [["Ru", "2a", 0, 0, 0], ["Ru", "2c", "1/3", "2/3", 0.25]], "relaxed_in": "r²SCAN", "starting_structure": "a calculated one from the Alexandria database", "slab": {"atoms": 56, "thickness_A": 15.7, "surface_cell": {"a": 2.69, "b": 17.92, "gamma": 90.0}}}, "values": {"surface_energy_J_per_m2": 2.94, "work_function_eV": 4.78, "tensile_surface_stress_averaged_over_directions_N_per_m": 2.9, "outer_atoms_move_out_from_slab_middle_A": {"Ru": -0.19}}, "measured": ["Measured on Ru (hexagonal close packed, P63/mmc): work function 4.71 eV.", "Measured on Ru (hcp, P63/mmc): work function 4.7 eV."], "ground_state": {"method": "r²SCAN", "program": "dft", "energy_above_hull_meV_per_atom": 89, "magnetic_order": "none"}, "notes_on_the_results": {"notes": ["Another cut of this face gives 2.96 J/m², as the mean of its two sides.", "The remaining notes are on the crystal's structure and ground state.", "Another structure of this formula, a measured one (COD 9017842) in space group P6_3/mmc too but with its atoms arranged differently, lies 88 meV per atom below the crystal."]}, "run_times": {"this_property": ["The learned potential PET-OMat, first guess at the structure, which DFT may not use (4 atoms): 6 s on 4 vCPUs (AMD EPYC).", "The learned potential PET-OMat, screening and relaxations of candidate slabs, 3 runs (at most 112 atoms): from 39 s (1 face) to 82 s (14 faces) on 16 vCPUs (AMD EPYC), summing to 2.7 min.", "r²SCAN relaxation in a fixed cell (8 atoms, 196 k-points, cell with vacuum, 6 steps): 22 s on 4 vCPUs (AMD EPYC).", "r²SCAN relaxation in a fixed cell, 3 runs (cell with vacuum, 6 steps): from 37 s (28 atoms, 70 k-points) to 1.9 min (56 atoms, 42 k-points) on 16 vCPUs (AMD EPYC), summing to 4.3 min.", "r²SCAN single point, 5 runs: from 7 s (4 atoms, 3,528 k-points) to 2.0 min (8 atoms, 2,436 k-points) on 4 vCPUs (AMD EPYC), summing to 3.6 min.", "r²SCAN single point, 3 runs (cell with vacuum): from 53 s (28 atoms, 147 k-points) to 2.1 min (28 atoms, 126 k-points) on 16 vCPUs (AMD EPYC), summing to 4.8 min.", "Together these used 3.4 vCPU-hours.", "These runs were for 4 cuts of its faces together."]}}